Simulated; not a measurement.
{"formula": "Li3Ni2CoO6", "space_group": "C2/m", "property": "effective masses", "method": {"name": "r²SCAN+U without spin–orbit coupling or phonons, as the bare bands' conductivity masses, averaged over each edge's carriers at 300 K", "program": "The DFT code and BoltzTraP2 26.3.1"}, "notes": ["A carrier's mass is the harmonic mean over directions.", "The distance to the next band is the least at one k-point, among the states within 0.1 eV of the edge.", "The moments are held in their order, which a real crystal may have lost at 300 K. Another order, even of nearly the same energy, can halve or double a heavy mass.", "Values are capped at 50 mₑ. A heavier mass is only rough, and the interpolation's noise can make it far too light.", "These masses can depend strongly on the U, and with the same U two codes differed by a quarter in one of our tests. Real carriers in such a crystal may hop as small polarons, which are left out.", "The remaining notes are on the crystal's structure and ground state.", "In our tests on oxides, the gap in r²SCAN with a U missed measured ones by 0.5 eV on average, and was about as often too wide as too narrow.", "r²SCAN+U can choose the wrong magnetic order, or give one to a crystal that really has none."], "caution": "Some of these results are doubtful; see the notes after them.", "values": {"electron_mass_mₑ": 3.2, "electron_masses_by_direction_mₑ": {"along c": 1.9, "along b": 2.7, "normal to the bc plane": 39}, "electron_density_of_states_mass_mₑ": 7.4, "effective_density_of_conduction_states_at_300_K_per_cm3": 5.1e+20, "distance_to_the_next_conduction_band_of_its_spin_eV": 0.0, "hole_mass_mₑ": 5.9, "hole_masses_by_direction_mₑ": {"along b": 2.9, "along c": 6.6, "normal to the bc plane": "over 50"}, "hole_density_of_states_mass_mₑ": 6.8, "effective_density_of_valence_states_at_300_K_per_cm3": 4.5e+20, "distance_to_the_next_valence_band_of_its_spin_eV": 0.27}, "structure": {"cell": {"a": 12.913, "b": 2.787, "c": 5.667, "beta": 103.15}, "sites": [["Li", "2a", 0, 0, 0], ["Li", "4i", 0.3411, 0, 0.6745], ["Ni", "4i", 0.3368, 0, 0.1644], ["Co", "2c", 0, 0, 0.5], ["O", "4i", 0.1536, 0, 0.6019], ["O", "4i", 0.1693, 0, 0.066], ["O", "4i", 0.4986, 0, 0.7296]], "relaxed_in": "r²SCAN+U (U = 2.4 eV on Ni and 2.3 eV on Co)", "starting_structure": "a calculated one from the Materials Project"}, "ground_state": {"method": "r²SCAN+U", "program": "dft", "energy_above_hull_meV_per_atom": 14, "magnetic_order": "antiferromagnetic"}, "notes_on_the_results": {"notes": ["Holes: 2.92 mₑ along b, 6.57 along c and 61 normal to the bc plane, with a harmonic mean of 5.87. Their density-of-states mass, with all bands and valleys, is 6.83 mₑ. At the edge's own wavevector, the next band of its spin lies 0.67 eV lower. Among the states within 0.1 eV of the edge, that vertical distance falls to about 0.27 eV.", "The gap of these bands, 0.39 eV, is well under HSE06's, 1.94, but HSE06 can overstate the gaps of such compounds, so either may be the nearer.", "The real crystal may be a metal, without these band edges.", "The magnetic cell is twice as large as the crystal's primitive cell. That folds the bands, so the next band can be the same one, brought from another wavevector."], "on_the_method": {"known_error": "We have no test on magnets or on bands as narrow as its electrons' and holes', whose masses depend strongly on the functional and the U, and whose real carriers often hop as small polarons."}}, "run_times": {"this_property": ["r²SCAN+U single point with band energies, 6 runs (24 atoms, 240 k-points, spin-polarised): from 15 s (bands at 83 k-points) to 97 s (bands at 288 k-points) on 16 vCPUs, summing to 5.4 min.", "BoltzTraP2, band interpolation and Boltzmann transport (24 atoms, 10 bands, 599 irreducible k-points): 14 s on 4 vCPUs (AMD EPYC).", "Together these used 88 vCPU-minutes."]}}